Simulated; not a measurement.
{"formula": "Nb2AsS10", "space_group": "P2_12_12", "property": "refractive index and optical absorption", "method": {"name": "r²SCAN+rVV10 by independent particles, moved to HSE06's gap, without excitons, local fields, phonons or spin–orbit coupling", "program": "dft", "known_error": "In our tests on 54 crystals with direct gaps over 1.2 eV, it missed the refractive index measured below the gap by 3% on average, while Abbe numbers were about a quarter too high, and absorption near the edge was often only half the measured."}, "notes": ["Local fields would lower the index and the absorption most for light polarised perpendicular to its layers. In our tests on four layered semiconductors, that index less the one within the layers was 0.2 to 0.6 too high, so a large birefringence may be half the real one, and a small one many times too small or of the wrong sign.", "The onsets share the error of HSE06's gap. In our tests on 150 semiconductors to which it gave 1 to 4 eV, HSE06 missed the measured gap by 0.3 eV on average, and was up to about 1 eV too narrow in ionic ones.", "The remaining notes are on the crystal's structure and ground state.", "The gap in r²SCAN+rVV10 is typically 20 to 30% too narrow, by our tests."], "caution": "Some of these results are doubtful; see the notes after them.", "structure": {"cell": {"a": 13.065, "b": 14.079, "c": 7.203}, "sites": [["Nb", "4c", 0.0834, 0.2458, 0.434], ["Nb", "4c", 0.2092, 0.7484, 0.4346], ["As", "4c", 0.0598, 0.6549, 0.1092], ["S", "4c", 0.0604, 0.6205, 0.4045], ["S", "4c", 0.0655, 0.874, 0.3892], ["S", "4c", 0.0639, 0.8114, 0.6451], ["S", "4c", 0.0716, 0.5283, 0.9149], ["S", "4c", 0.0777, 0.2647, 0.0735], ["S", "4c", 0.1516, 0.3566, 0.6719], ["S", "4c", 0.1713, 0.11, 0.5917], ["S", "4c", 0.2001, 0.7311, 0.0725], ["S", "4c", 0.2013, 0.3842, 0.41], ["S", "4c", 0.222, 0.1346, 0.3292]], "relaxed_in": "r²SCAN+rVV10", "starting_structure": "a guess, made by putting other elements into another crystal's structure, and relaxing or resizing it with learned potentials"}, "values": {"refractive_index_at_long_wavelengths": 2.49, "electronic_permittivity": 6.19, "refractive_index_at_589_nm": 2.79, "refractive_index_at_589_nm_by_polarisation": {"along a": 3.08, "along b": 2.61, "along c": 2.66}, "birefringence_at_long_wavelengths": 0.272, "birefringence_at_589_nm": 0.471, "abbe_number": null, "onset_of_direct_absorption_at_1_per_μm_eV": 2.09, "onset_above_band_gap_eV": 0.28, "onset_of_direct_absorption_at_10_per_μm_eV": 3.27, "direct_absorption_at_589_nm_per_μm": 1.2, "efficiency_of_an_ideal_solar_cell_0.5_μm_thick_by_direct_absorption_percent": 17.6}, "ground_state": {"method": "r²SCAN+rVV10", "program": "dft", "energy_above_hull_meV_per_atom": 37, "magnetic_order": "none"}, "notes_on_the_results": {"notes": ["Every transition is moved up by 0.69 eV, which makes the least direct gap 1.89 eV, as in HSE06. The band gap in HSE06 is 1.81 eV, and without phonons nothing is absorbed between the two.", "The transition across r²SCAN+rVV10's least direct gap, at Γ, is forbidden or nearly so: its Kane energy 2|p|²/m is under 0.01 eV. The first transition at that point whose mean Kane energy is 1 eV or more lies 1.56 eV higher.", "The polarisations' onsets lie close together: their spread, from where one reaches 1 per μm to where all do, is 0.08 eV.", "Up to 9 eV, the mean ε₂, smoothed by 0.1 eV, has peaks of 0.83 at 2.3 eV, 6.2 at 3.8 eV and 7.6 at 5.0 eV.", "Light of 589 nm lies above the direct gap, so the index there is the real part of a complex one, which we haven't tested and which can change fast with the wavelength. The mean index rises by 0.0529 from 656 to 486 nm, for an Abbe number of 33.8, which doesn't count, since the crystal absorbs at or near those wavelengths.", "Sunlight (AM1.5G) offers 19.4 mA/cm² above the band gap of 1.81 eV, of which a film 500 nm thick on a mirror, with no reflection at its front, absorbs 12.7 by direct transitions. With only the radiative loss of a perfect absorber with that gap, a film's efficiency would be 17.6%."]}, "run_times": {"this_property": ["HSE06 single point with band energies (52 atoms, 4 k-points, bands at 7 k-points): 3.5 min on 32 vCPUs (Intel Xeon).", "r²SCAN+rVV10 single point with independent-particle optics (52 atoms, 16 k-points, 8-point k-mesh for the optics, 481 bands, k·p interpolation between the k-points): 4.3 min on 16 vCPUs (Intel Xeon).", "r²SCAN+rVV10 single point with independent-particle optics (52 atoms, 16 k-points, 1 k-point for the optics, 117 empty bands): 1.9 min on 16 vCPUs (Intel Xeon).", "Together these used 3.5 vCPU-hours."]}}